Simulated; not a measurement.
{"formula": "In2CrWO8", "space_group": "Cmmm", "property": "refractive index and optical absorption", "method": {"name": "r²SCAN+U by independent particles, moved to HSE06's gap, without excitons, local fields, phonons or spin–orbit coupling", "program": "dft", "known_error": "We have no test on magnets, and in our tests on 54 other crystals with direct gaps over 1.2 eV, it missed the refractive index measured below the gap by 3% on average."}, "notes": ["The onsets share the error of HSE06's gap. In our tests on 44 magnetic insulators of 3d metals, HSE06 missed the measured gap, mostly an edge of absorption, by 0.7 eV on average, and was usually too wide.", "The remaining notes are on the crystal's structure and ground state.", "r²SCAN+U can choose the wrong magnetic order, or give one to a crystal that really has none."], "caution": "Some of these results are doubtful; see the notes after them.", "structure": {"cell": {"a": 6.615, "b": 6.87, "c": 6.182}, "sites": [["In", "4k", 0, 0, 0.2457], ["Cr", "2b", 0.5, 0, 0], ["W", "2c", 0.5, 0, 0.5], ["O", "4g", 0.2231, 0, 0], ["O", "4h", 0.2121, 0, 0.5], ["O", "8n", 0, 0.3202, 0.2596]], "relaxed_in": "r²SCAN+U (U = 1 eV on Cr and 3 eV on W)", "starting_structure": "a calculated one from the Alexandria database"}, "values": {"refractive_index_at_long_wavelengths": 2.23, "electronic_permittivity": 4.95, "refractive_index_at_589_nm": 2.33, "refractive_index_at_589_nm_by_polarisation": {"along a": 2.55, "along b": 2.09, "along c": 2.35}, "birefringence_at_long_wavelengths": 0.349, "birefringence_at_589_nm": 0.459, "abbe_number": null, "onset_of_direct_absorption_at_1_per_μm_eV": 3.07, "onset_above_band_gap_eV": 0.69, "onset_of_direct_absorption_at_10_per_μm_eV": 3.26, "direct_absorption_at_589_nm_per_μm": 0, "efficiency_of_an_ideal_solar_cell_0.5_μm_thick_by_direct_absorption_percent": 5.5}, "ground_state": {"method": "r²SCAN+U", "program": "dft", "energy_above_hull_meV_per_atom": 73, "magnetic_order": "antiferromagnetic"}, "notes_on_the_results": {"notes": ["Every transition is moved up by 1.57 eV, which makes the least direct gap 2.41 eV, as in HSE06. The band gap in HSE06 is 2.38 eV, and without phonons nothing is absorbed between the two.", "The transition across r²SCAN+U's least direct gap is forbidden or nearly so: its Kane energy 2|p|²/m is under 0.01 eV. No transition at that point up to 3.0 eV higher has a mean Kane energy of 1 eV.", "Direct absorption that is under 1 per μm, but can still matter in a thick piece, begins at the least direct gap of 2.41 eV.", "Some polarisation reaches 1 per μm at 2.91 eV, and at 3.22 eV all of them do, a spread of 0.31 eV. By axis, it is first reached at 2.91 eV along a, 3.21 eV along b and 3.17 eV along c.", "Up to 9 eV, the mean ε₂, smoothed by 0.1 eV, has peaks of 3.7 at 3.4 eV and 8.0 at 6.2 eV.", "The mean index rises by 0.1089 from 656 to 486 nm, for an Abbe number of 12.3, which doesn't count, since the crystal absorbs at or near those wavelengths.", "Sunlight (AM1.5G) offers 7.7 mA/cm² above the band gap of 2.38 eV, of which a film 500 nm thick on a mirror, with no reflection at its front, absorbs 2.9. With only the radiative loss of a perfect absorber with that gap, a film's efficiency would be 5.5%. That is as uncertain as the absorption near the edge.", "The shift exceeds the gap that it corrects, so the strength of the absorption near the edge is uncertain. Where that absorption is strong, the index is uncertain too, even at long wavelengths. In a magnet one shift for all transitions is crude, and those within an ion's own shell, which colour many such crystals, are missing. If p, d or f levels of W form a band edge, spin–orbit coupling mixes them, which can brighten a weak or forbidden transition, though not one that parity forbids, and can shrink the spread between polarisations.", "The order of its spins splits polarisations that the given structure makes alike, so the spread of the onsets is unsure, and the birefringence may owe something to that order.", "The remaining notes are on the crystal's structure and ground state.", "In our tests on oxides of tetravalent or pentavalent Cr, so narrow a gap in r²SCAN with a U was typically a quarter of HSE06's. So it may be several times too narrow, though the only one that we could set against measurement was too wide."]}, "run_times": {"this_property": ["HSE06 single point with band energies (24 atoms, 30 k-points, bands at 5 k-points, spin-polarised): 58 s on 16 vCPUs (AMD EPYC).", "r²SCAN+U single point with independent-particle optics (24 atoms, 128 k-points, 187 bands, k·p interpolation between the k-points, spin-polarised): 1.8 min on 16 vCPUs (AMD EPYC).", "r²SCAN+U single point with independent-particle optics (24 atoms, 128 k-points, 1 k-point for the optics, 50 empty bands, spin-polarised): 36 s on 16 vCPUs (AMD EPYC).", "Together these used 53 vCPU-minutes."]}}